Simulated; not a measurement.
{"formula": "PdSb2O6", "space_group": "P-31m", "property": "altermagnetism and spin splitting", "method": {"name": "r²SCAN", "program": "dft", "known_error": "Its classing of a given order agreed with a second analysis for all 137 antiferromagnets in our tests, so it is as sure as the calculated order and structure."}, "notes": ["These values belong to the calculated collinear order, which may well not be the real one, and another order would have others.", "In the calculated order, spins are opposed in all of the Pd–Pd pairs at 4.63 Å and in none at 5.25 Å. The real crystal's pattern can be another.", "The values leave out spin–orbit coupling.", "The remaining notes are on the crystal's structure and ground state.", "r²SCAN can choose the wrong magnetic order, or give one to a crystal that really has none."], "caution": "The crystal's structure or ground state is in some doubt; see the notes after the results.", "values": {"is_altermagnet": false, "largest_spin_moment_within_a_sphere_μB": 1.37}, "structure": {"cell": {"a": 5.254, "c": 4.631}, "sites": [["Pd", "1a", 0, 0, 0], ["Sb", "2d", "1/3", "2/3", 0.5], ["O", "6k", 0.3616, 0, 0.2691]], "relaxed_in": "r²SCAN", "starting_structure": "a calculated one, made by putting other elements into a structure from the Materials Project or the Crystallography Open Database and relaxing it with the learned potential PET-OMat"}, "ground_state": {"method": "r²SCAN", "program": "dft", "energy_above_hull_meV_per_atom": 15, "magnetic_order": "antiferromagnetic"}, "notes_on_the_results": {"notes": ["It isn't an altermagnet, since a translation takes one spin's atoms to the other's, which makes the two spins' bands the same at every k-point. None of the orders that were searched is one.", "The remaining notes are on the crystal's structure and ground state.", "The crystal lies 15 meV per atom above another structure of this formula, one built by analogy with a form of NiSb₂O₆, in space group P4_2/mnm.", "Without a U, the gap in r²SCAN of a compound with moments on an open d shell can be several times too narrow."]}}